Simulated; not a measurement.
{"formula": "Cs3Pb2CdCl9", "space_group": "P-3m1", "property": "band gap", "method": {"name": "HSE06, without phonons or spin–orbit coupling, but for the values that name the coupling", "program": "dft", "known_error": "In our tests on ten halides of Tl or Pb, HSE06 without spin–orbit coupling missed the measured gap by 0.3 eV on average, either way."}, "notes": ["HSE06's band edges were sought on its k-mesh, at points where the ground state's bands lie at or near their edges, and where its own levels pointed to a narrower gap. So a place that symmetry doesn't fix is usually taken from those bands, and is only rough.", "The change that spin–orbit coupling makes to the gap is from HSE06 made self-consistent with it.", "In our tests on five halides of Tl or Pb, HSE06's gap with the coupling was 0.4 to 1.0 eV narrower than the measured one.", "Coordinates of k are in the reciprocal axes of the conventional cell."], "structure": {"cell": {"a": 7.755, "c": 9.497}, "sites": [["Cs", "1a", 0, 0, 0], ["Cs", "2d", "1/3", "2/3", 0.3371], ["Pb", "2d", "1/3", "2/3", 0.8227], ["Cd", "1b", 0, 0, 0.5], ["Cl", "3e", 0.5, 0, 0], ["Cl", "6i", 0.1582, 0.8418, 0.6581]], "relaxed_in": "r²SCAN+rVV10", "starting_structure": "a calculated one from the Alexandria database"}, "values": {"band_gap_eV": 3.6, "gap_type": "indirect", "valence_top_at": "near k = (0.3, 0, 0.1)", "conduction_bottom_at": "Γ", "least_direct_gap_eV": 3.81, "least_direct_gap_at": "Γ", "band_gap_with_spin_orbit_eV": 3.06, "least_direct_gap_with_spin_orbit_eV": 3.29}, "ground_state": {"method": "r²SCAN+rVV10", "program": "dft", "energy_above_hull_meV_per_atom": 17, "band_gap_eV": 3.13, "band_gap_with_spin_orbit_eV": 2.61, "magnetic_order": "none"}, "notes_on_the_results": {"notes": ["At their nearest, the two edges' k-points lie 0.29 Å⁻¹ apart."]}, "run_times": {"this_property": ["HSE06 single point with band energies, 2 runs (15 atoms): 14 s (18 k-points, bands at 4 k-points) and 22 s (9 k-points, bands at 3 k-points) on 16 vCPUs.", "HSE06+SOC single point with band energies (15 atoms, 9 k-points, bands at 3 k-points): 96 s on 32 vCPUs (Intel Xeon).", "Together these used 61 vCPU-minutes."]}}